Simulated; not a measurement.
{"material": "amorphous Zn₆₉W₁₇Ga₁₄ oxide", "nominal_atomic_percent": {"Ga": 5.81, "O": 58.51, "W": 7.05, "Zn": 28.63}, "how_its_cells_were_made": "The learned potential PET-MAD-S 1.6 cooled 6 melts of about 101 atoms (starting temperature 2200 to 2500 K) at 47 to 56 K/ps, with its pressure corrected to DFT's, to 45% of their starting temperature, and then to 300 K in a few ps. VASP, in r²SCAN+rVV10 without spin, then relaxed each glass's atoms and volume at 0 K. Springs kept the hot anions from pairing. So fast a quench leaves more disorder than a real glass has, and the composition may really crystallise or unmix.", "cell": "Number 4 of 6. One cell's values scatter about the glass's.", "atoms_in_the_cell": {"Ga": 6, "O": 59, "W": 7, "Zn": 29}, "structure": {"method": "A learned potential's quench, last relaxed in r²SCAN+rVV10 by our DFT code.", "cubic_cell_side_angstrom": 10.974, "positions_angstrom": {"Ga": [[8.19, 0.82, 0.34], [5.46, 1.75, 3.9], [0.41, 9.2, 9.95], [7.94, 4.57, 2.02], [8.34, 8.77, 10.24], [3.18, 3.69, 4.77]], "O": [[4.77, 1.82, 2.16], [2.85, 0.88, 8.15], [6.26, 8.88, 6.24], [6.09, 1.09, 7.62], [9.19, 2.07, 10.48], [5.9, 10.94, 3.94], [8.95, 4.55, 6.25], [3.55, 10.25, 5.97], [6.14, 4.05, 10.38], [7.98, 9.48, 8.62], [2.11, 3.37, 3.3], [0.1, 5.05, 3.48], [10.57, 2.37, 4.38], [2.3, 5.75, 8.91], [4.4, 5.01, 4.47], [9.98, 4.62, 9.01], [7.28, 3.38, 8.01], [9.4, 3.39, 2.16], [4.36, 7.4, 10.52], [4.04, 9.04, 1.75], [10.02, 7.92, 10.05], [0.9, 9.35, 0.73], [7.92, 5.55, 3.6], [9.55, 7.26, 4.86], [2.5, 6.39, 2.23], [10.78, 9.5, 6.54], [4.42, 2.86, 8.74], [4.64, 9.41, 8.22], [0.71, 2.1, 1.67], [2.75, 0.1, 3.02], [7.1, 7.59, 10.94], [9.27, 1.33, 7.35], [8.57, 5.26, 0.45], [0.42, 4.92, 0.43], [1.05, 2.72, 9.09], [3.35, 0.45, 10.97], [8.26, 0.35, 5.17], [3.16, 3.36, 0.5], [7.6, 0.94, 2.11], [6.53, 1.32, 10.4], [4.2, 8.15, 4.56], [10.02, 7.5, 2.05], [10.0, 6.93, 7.35], [7.45, 8.99, 3.16], [1.07, 0.9, 6.12], [3.95, 7.12, 7.11], [1.97, 9.02, 8.94], [0.83, 8.53, 4.07], [1.32, 6.84, 6.09], [9.67, 10.5, 3.19], [8.93, 10.14, 0.35], [6.05, 9.83, 0.39], [10.91, 10.72, 9.0], [7.51, 6.12, 8.43], [6.27, 4.04, 2.27], [2.24, 3.93, 6.3], [3.92, 1.95, 5.05], [5.62, 6.96, 2.14], [6.66, 2.75, 4.87]], "W": [[0.07, 7.98, 5.58], [5.37, 8.14, 0.8], [7.9, 10.7, 3.49], [4.52, 8.67, 6.33], [0.12, 3.22, 2.95], [6.13, 2.67, 9.14], [9.05, 5.52, 7.77]], "Zn": [[8.41, 7.38, 3.16], [9.85, 3.71, 0.1], [10.35, 1.68, 9.0], [2.77, 2.13, 9.91], [4.34, 9.86, 3.52], [2.27, 4.9, 1.16], [2.76, 1.9, 2.01], [3.46, 10.36, 9.37], [7.07, 5.76, 10.27], [4.03, 6.58, 3.36], [3.11, 7.44, 9.04], [10.26, 9.45, 1.72], [2.57, 5.64, 7.03], [0.79, 6.94, 2.76], [6.25, 4.54, 4.22], [10.17, 6.49, 0.39], [1.4, 10.54, 7.58], [4.98, 3.56, 1.05], [6.39, 10.19, 8.04], [10.16, 0.97, 5.65], [5.19, 0.49, 0.83], [2.45, 10.16, 1.33], [1.72, 2.39, 7.27], [9.38, 10.36, 7.77], [4.3, 1.05, 6.84], [7.56, 1.97, 6.43], [1.0, 4.62, 9.5], [9.56, 5.24, 4.62], [2.3, 0.5, 4.77]]}}, "density": {"method": "The volume that VASP's r²SCAN+rVV10 gave after the learned potential's quench.", "known_error": "It was 4% from the measured density (root mean square) in 45 oxide glasses and dense films.", "g_per_cm3": 5.71}, "thermal_conductivity": {"method": "Calculated by the harmonic theory of Allen and Feldman, in r²SCAN+rVV10 without spin, by our plane-wave PAW DFT code. That relaxed the cell's atoms again at its volume, to 0.003 eV/Å, and found its force constants by perturbation theory, at 500 eV and Γ. They were interpolated to 4×4×4 wavevectors, with the long-ranged forces of the Born charges. A mode's diffusivity sums its couplings to the others by the heat flux, and we gave that sum's delta function a Gaussian's standard deviation of 0.93 meV, which is four spacings of the lower half of the modes. The modes have Bose–Einstein statistics, and the structure is frozen at every temperature. Anharmonicity, the long free paths of sound waves, any electrons' heat and a film's interfaces are left out.", "known_error": "It usually reads low, and it failed its check on films. For about 55 bulk oxide glasses at room temperature, it gave a median 0.8 of the measured value, and 0.65 to 1.1 for eight in ten. About a quarter of those were measured as diffusivities, which we multiplied by our own heat capacities. For 19 oxide and nitride films the median was 0.8 too, but that range was 0.5 to 1.6, and it predicted the changes between one laboratory's films no better than assuming none. In–Zn and In–Ga–Zn oxides read 0.45 to 0.75, and no oxide of Hf or Zr could be checked. Other temperatures are nearly unchecked, and the cold values can be much lower still, as Si₃N₄'s was at 100 K.", "at_300_k_w_per_m_k": 0.623, "along_x_y_and_z_at_300_k_w_per_m_k": [0.62, 0.611, 0.64], "by_temperature_w_per_m_k": {"100 K": 0.387, "150 K": 0.487, "200 K": 0.55, "250 K": 0.593, "300 K": 0.623, "400 K": 0.661, "500 K": 0.682, "600 K": 0.694}}, "dielectric_response": {"method": "Perturbation theory in r²SCAN+rVV10 by our DFT code, on a shifted 2×2×2 mesh, with the ions' part from the harmonic modes at Γ. One soft mode can dominate that part in a cell.", "known_error": "These weren't themselves checked against measurements. In 356 oxide cells both constants were a median 2% above those of a method in VASP, whose static constant erred by about 25% against measured oxides. That one was 1.6 to 1.8 times too high for five of nine films with much La or Zr, and only 0.4 to 0.6 of the four highest measured constants, those of Nb₂O₅, SrTa₂O₆, LaLuO₃ and a bismuth borate.", "electronic_dielectric_constant": 3.78, "static_dielectric_constant": 12.7, "mean_born_charges_e": {"Ga": 2.86, "O": -1.95, "W": 5.01, "Zn": 2.17}}, "run_times": ["r²SCAN+rVV10 relaxation, perturbation theory with a field and Allen–Feldman sums in our DFT code (101 atoms): 656 s on 16 vCPUs (AMD EPYC)."]}